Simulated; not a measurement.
{"formula": "Hf4CS5", "space_group": "C2/m", "property": "orbital make-up of the electronic states", "method": {"name": "r²SCAN, with Löwdin's projections of the states", "program": "our DFT code", "known_error": "In our tests on 61 crystals, our DFT code and VASP agreed within 0.05 eV on a centre and 1 point on a share nine times in ten, but another choice of orbitals often changes a share by 10 to 60% of itself, and typically moves a centre by 0.1 eV, or by 0.3 for an early metal's d and 0.7 for a metal's p."}, "notes": ["Our DFT code projects the states on free atoms' orbitals, made orthogonal by Löwdin's method, and our own script averages over energy, so counts and shares are approximate.", "A shell's centre is the mean energy of the middle 80% of its filled states, over all its element's atoms, and its marks are the means around their 10% and 90% points. Its count includes its share of the bonds, so a formally empty shell has one too.", "Energies are from the Fermi level, and states are counted down to −17 eV. A shell may have gaps between its marks, so its centre is a mean and needn't be a level. Weight in a distant band can pull a mark far out, and the centre too.", "Densities of states are of both spins, and are converged to about 5%, except beside narrow peaks and in dips. Those at the Fermi level are averaged over about 0.1 eV, so beside a steep edge they take in its tail.", "The rest of the states lies in shells that aren't named, such as most elements' outer s, or in no orbital, as between the atoms. Most metals' empty p shells aren't projected on, so their neighbours' counts and shares take in part of that weight.", "These states are calculated without spin–orbit coupling, which would split Hf 5d."], "structure": {"cell": {"a": 15.496, "b": 3.505, "c": 7.095, "beta": 102.69}, "sites": [["Hf", "4i", 0.1531, 0, 0.0795], ["Hf", "4i", 0.4997, 0, 0.2269], ["C", "2a", 0, 0, 0], ["S", "2c", 0, 0, 0.5], ["S", "4i", 0.3305, 0, 0.1732], ["S", "4i", 0.3356, 0, 0.6665]], "relaxed_in": "r²SCAN", "starting_structure": "a calculated one from the Alexandria database"}, "values": {"filled_shells": {"Hf 5d": {"electrons_per_atom": 2.8, "centre_eV": null, "lower_mark_eV": null, "upper_mark_eV": -1.0}, "C 2p": {"electrons_per_atom": 3.4, "centre_eV": -3.75, "lower_mark_eV": -5.7, "upper_mark_eV": -2.6}, "S 3p": {"electrons_per_atom": 4.6, "centre_eV": -3.84, "lower_mark_eV": -5.8, "upper_mark_eV": -2.0}}, "states_at_the_fermi_level_per_eV_per_atom": 0.3, "mean_states_per_eV_per_atom_in_ranges_from_the_fermi_level": {"−1.5 to 0 eV": 0.15, "−0.3 to 0 eV": 0.27, "0 to 0.3 eV": 0.27, "0 to 1.5 eV": 0.25}, "shares_at_the_fermi_level_percent": {"Hf 5d": 73, "S 3p": 22, "C 2p": 2, "the rest": 4}, "states_at_the_fermi_level_per_eV_per_atom_of_its_element": {"Hf 5d": 0.54, "C 2p": 0.051, "S 3p": 0.13}}, "ground_state": {"method": "r²SCAN", "program": "our DFT code", "energy_above_hull_meV_per_atom": 41, "magnetic_order": "none"}, "notes_on_the_results": {"notes": ["Part of Hf 5d lies far down, among the s bands, which pull its lower mark down to −11.5 eV, and can pull its centre too, which comes out at −4.42 eV, so neither is given as a value.", "Within 1.5 eV of the Fermi level the density of states, per eV and atom and averaged over about 0.1 eV, is highest (0.31) at +0.05 eV. Within 1.5 eV of the Fermi level it is lowest (0.045) at −1.20 eV."]}, "run_times": {"this_property": ["Our DFT code, r²SCAN single point with density of states (10 atoms, 500 k-points, 3,610-point k-mesh for the density of states): 77 s on 16 vCPUs (AMD EPYC)."]}}